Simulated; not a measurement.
{"material": "amorphous Zr₀.₆Si₀.₄O₁.₇₁N₀.₁₉ on GaN", "family": "amorphous insulators on GaN and silicon carbide", "design": {"channel": "GaN", "host": "Zr", "guest": "Si", "share": 0.4, "nitrogen": 0.1}, "what": "one cell of amorphous Zr₀.₆Si₀.₄O₁.₇₁N₀.₁₉", "formula": "Zr21N6O61Si14", "method": "Quenched from the melt with the learned potential PET-MAD, which also gave the vibrations, and relaxed with its cell in r²SCAN (our DFT code). The gap with vibrations is from one snapshot, so its difference from the gap at rest is noisy. A gap is at Γ. It passes over one filled level for every 20 anions, and up to as many empty ones that are spread over fewer than ten atoms. The optical permittivity is from r²SCAN in VASP.", "check_against_measurements": {"summary": "Barriers for holes were compared with 18 photoemission values from three groups, mostly of simple oxides on GaN. A change of insulator within one group's values was 0.63 eV off, against 1.03 eV for predicting no change, but among the metal oxides alone it was hardly better than predicting no change. Barriers for electrons failed the same check (1.6 eV off, no better than no change), and oxynitrides, the interface's own dipole and the other properties are unchecked.", "properties": {"barrier for holes": {"bar": "missed, with an error in a change of 0.63 eV, where 0.5 was allowed and predicting no change gives 1.03", "least_change_taken_as_resolved": "0.65 eV"}}, "failed": {"barrier for electrons": "an error in a change of 1.63 eV, against a bar of 0.50 and 1.60 for predicting no change"}}, "known_limit": "Against 12 measured cases on GaN and SiC, ten of this method's conduction edges were within about 0.8 eV, as often high as low. MgO's was about 3 eV too low, and that of an oxide of Al and Ti 1.5 eV too high. So a change in the barrier for electrons between insulators was no better than predicting none.", "caveats": ["By our own rule, a cell is partly crystallised if its cations' strongest Bragg peak is over half a perfect crystal's. Glassy ones have 0.15 to 0.4 of it, and some lie between.", "The hybrid's gaps of these glasses can miss those of real films by about 2 eV either way. Silica's is 9.9 eV against a measured 8.9 (Afanas'ev and Stesmans, 2000), and MgO's barriers on GaN are 2.3 eV for holes and 0.1 for electrons, against a measured 1.2 and 2.8 (Supardan and colleagues, 2019)."], "quench_ps": 13.8, "partly_crystallised": false, "density_g_cm3": 3.798, "optical_permittivity_zz": 3.416, "gap_ev": {"r2scan": 4.396, "hse06": 5.408, "dielectric_dependent_pbe0": 6.562, "dielectric_dependent_pbe0_with_vibrations": 6.406}, "cations": {"Si": {"anions_around": 4.0, "median_bond_angstrom": 1.639}, "Zr": {"anions_around": 5.81, "median_bond_angstrom": 2.107}}, "largest_force_left_ev_angstrom": 0.06, "structure_from_learned_potential": {"lattice_angstrom": [[11.382, 0.0, 0.0], [0.0, 11.382, 0.0], [0.0, 0.0, 11.382]], "sites_fractional": [["O", 0.6993, 0.2979, 0.2242], ["Si", 0.6896, 0.2612, 0.366], ["Zr", 0.2122, 0.0153, 0.4721], ["O", 0.2219, 0.7106, 0.6183], ["Si", 0.4408, 0.9186, 0.1424], ["O", 0.1689, 0.4276, 0.7526], ["O", 0.1765, 0.729, 0.3693], ["Si", 0.6805, 0.9495, 0.1957], ["O", 0.9537, 0.6787, 0.7009], ["O", 0.8247, 0.2049, 0.3815], ["Zr", 0.438, 0.231, 0.5081], ["O", 0.6453, 0.5234, 0.6115], ["O", 0.209, 0.8197, 0.0565], ["O", 0.6891, 0.9827, 0.5264], ["Zr", 0.0093, 0.6913, 0.3427], ["Zr", 0.569, 0.6743, 0.2228], ["O", 0.1781, 0.7011, 0.8553], ["N", 0.7203, 0.4261, 0.0239], ["Zr", 0.3819, 0.8954, 0.6723], ["O", 0.5505, 0.0054, 0.1772], ["O", 0.4682, 0.8768, 0.0049], ["Zr", 0.9627, 0.1984, 0.5123], ["O", 0.4477, 0.5423, 0.2538], ["O", 0.5182, 0.9662, 0.7843], ["N", 0.7648, 0.7218, 0.5523], ["O", 0.7144, 0.5368, 0.2485], ["O", 0.4482, 0.0395, 0.586], ["O", 0.4773, 0.4172, 0.0271], ["O", 0.8869, 0.3836, 0.5768], ["O", 0.2851, 0.912, 0.83], ["Zr", 0.9219, 0.9023, 0.1266], ["Zr", 0.6437, 0.8276, 0.4743], ["Zr", 0.3302, 0.7627, 0.924], ["N", 0.942, 0.294, 0.9548], ["O", 0.4314, 0.7282, 0.7866], ["O", 0.0576, 0.5819, 0.1845], ["O", 0.7247, 0.899, 0.0652], ["Zr", 0.6118, 0.0656, 0.6572], ["O", 0.4327, 0.3935, 0.4386], ["Zr", 0.1571, 0.045, 0.8205], ["O", 0.9079, 0.55, 0.4114], ["O", 0.1664, 0.0406, 0.9932], ["O", 0.3178, 0.8577, 0.4866], ["O", 0.4425, 0.7963, 0.2131], ["O", 0.9714, 0.787, 0.0102], ["Zr", 0.09, 0.3977, 0.2365], ["Si", 0.8687, 0.0208, 0.726], ["O", 0.2158, 0.0092, 0.6474], ["O", 0.9021, 0.7869, 0.252], ["Zr", 0.5883, 0.6599, 0.7211], ["Si", 0.9038, 0.1474, 0.9353], ["O", 0.0814, 0.9512, 0.192], ["Zr", 0.6314, 0.8987, 0.9019], ["Zr", 0.0989, 0.3708, 0.9176], ["N", 0.2526, 0.4436, 0.2868], ["Si", 0.2014, 0.298, 0.694], ["O", 0.58, 0.6209, 0.0563], ["O", 0.3185, 0.9891, 0.1617], ["Zr", 0.3378, 0.4734, 0.1177], ["Zr", 0.7231, 0.5606, 0.4489], ["O", 0.0459, 0.063, 0.4514], ["N", 0.9682, 0.0638, 0.829], ["O", 0.0488, 0.2215, 0.2227], ["O", 0.0841, 0.5279, 0.5539], ["Zr", 0.887, 0.1958, 0.2039], ["Si", 0.7946, 0.3343, 0.9286], ["O", 0.0296, 0.3538, 0.4085], ["O", 0.9062, 0.9003, 0.6645], ["Si", 0.2639, 0.7219, 0.4809], ["O", 0.8462, 0.1318, 0.6357], ["Zr", 0.11, 0.608, 0.7163], ["Si", 0.1916, 0.9543, 0.1032], ["O", 0.349, 0.6101, 0.4548], ["Si", 0.5878, 0.4978, 0.9813], ["Si", 0.7559, 0.4244, 0.1713], ["Si", 0.899, 0.7695, 0.6043], ["O", 0.0935, 0.2456, 0.6195], ["O", 0.6625, 0.8369, 0.2836], ["O", 0.8932, 0.3856, 0.1882], ["O", 0.5768, 0.1862, 0.3929], ["Si", 0.3657, 0.4958, 0.3696], ["O", 0.1891, 0.224, 0.8233], ["O", 0.7914, 0.028, 0.2337], ["Zr", 0.0929, 0.6647, 0.0235], ["O", 0.041, 0.534, 0.9115], ["N", 0.5871, 0.2386, 0.637], ["O", 0.917, 0.0807, 0.0603], ["O", 0.288, 0.6127, 0.0335], ["Si", 0.9808, 0.4552, 0.4965], ["O", 0.9844, 0.7775, 0.4921], ["O", 0.3265, 0.2861, 0.6387], ["O", 0.6821, 0.7579, 0.8288], ["O", 0.5908, 0.6582, 0.4011], ["O", 0.5766, 0.5303, 0.844], ["O", 0.6969, 0.3805, 0.4445], ["O", 0.776, 0.3841, 0.8], ["Zr", 0.7096, 0.3603, 0.6424], ["O", 0.1841, 0.3817, 0.069], ["O", 0.5246, 0.7929, 0.6009], ["O", 0.3027, 0.1453, 0.425], ["O", 0.7398, 0.0005, 0.79], ["O", 0.7613, 0.1895, 0.9304]]}, "structure_after_r2scan": {"lattice_angstrom": [[11.314, 0.046, 0.26], [0.046, 11.298, 0.03], [0.26, 0.03, 11.53]], "sites_fractional": [["O", 0.709, 0.2997, 0.2285], ["Si", 0.6999, 0.2585, 0.3683], ["Zr", 0.2317, 0.0258, 0.4762], ["O", 0.225, 0.7195, 0.6118], ["Si", 0.4265, 0.9141, 0.1371], ["O", 0.1535, 0.427, 0.7551], ["O", 0.1773, 0.747, 0.3696], ["Si", 0.6615, 0.9617, 0.1909], ["O", 0.9521, 0.6752, 0.7037], ["O", 0.8354, 0.2006, 0.377], ["Zr", 0.4424, 0.2432, 0.5086], ["O", 0.6451, 0.5189, 0.6126], ["O", 0.1991, 0.8142, 0.0473], ["O", 0.695, 0.9845, 0.5255], ["Zr", 0.0112, 0.7009, 0.3452], ["Zr", 0.5735, 0.6785, 0.2238], ["O", 0.1759, 0.6795, 0.8555], ["N", 0.7319, 0.4284, 0.0281], ["Zr", 0.3793, 0.8917, 0.6708], ["O", 0.5289, 0.0102, 0.1687], ["O", 0.4543, 0.8761, 0.9995], ["Zr", 0.9724, 0.1958, 0.5037], ["O", 0.4548, 0.5423, 0.2464], ["O", 0.5069, 0.9661, 0.7815], ["N", 0.7575, 0.7187, 0.5644], ["O", 0.7216, 0.5385, 0.251], ["O", 0.442, 0.0432, 0.5833], ["O", 0.4915, 0.4295, 0.0198], ["O", 0.8912, 0.3859, 0.5798], ["O", 0.273, 0.8986, 0.8249], ["Zr", 0.9023, 0.8911, 0.1341], ["Zr", 0.6494, 0.8317, 0.4714], ["Zr", 0.3265, 0.7532, 0.9183], ["N", 0.9425, 0.2793, 0.9626], ["O", 0.4345, 0.7221, 0.7816], ["O", 0.0605, 0.5851, 0.1958], ["O", 0.711, 0.9041, 0.0639], ["Zr", 0.6032, 0.0657, 0.6522], ["O", 0.4397, 0.4033, 0.4345], ["Zr", 0.1514, 0.0394, 0.8198], ["O", 0.912, 0.554, 0.4167], ["O", 0.1598, 0.0378, 0.9913], ["O", 0.3291, 0.8637, 0.4812], ["O", 0.4376, 0.7918, 0.2073], ["O", 0.9579, 0.7726, 0.023], ["Zr", 0.0951, 0.3965, 0.2364], ["Si", 0.8634, 0.0236, 0.7249], ["O", 0.2162, 0.0092, 0.6498], ["O", 0.8843, 0.786, 0.2704], ["Zr", 0.6022, 0.6672, 0.7167], ["Si", 0.9008, 0.1338, 0.9424], ["O", 0.0641, 0.9357, 0.1882], ["Zr", 0.6223, 0.9101, 0.9006], ["Zr", 0.0993, 0.3647, 0.9262], ["N", 0.2576, 0.4449, 0.2839], ["Si", 0.1953, 0.2991, 0.6928], ["O", 0.5999, 0.6308, 0.0587], ["O", 0.3, 0.9797, 0.1616], ["Zr", 0.346, 0.4705, 0.1138], ["Zr", 0.725, 0.5572, 0.4493], ["O", 0.0639, 0.0607, 0.4481], ["N", 0.9607, 0.0551, 0.8292], ["O", 0.053, 0.2182, 0.2217], ["O", 0.0914, 0.5278, 0.5495], ["Zr", 0.8917, 0.1952, 0.1953], ["Si", 0.7962, 0.3235, 0.9374], ["O", 0.0337, 0.3558, 0.4071], ["O", 0.8945, 0.8969, 0.6697], ["Si", 0.2671, 0.732, 0.4728], ["O", 0.8567, 0.1325, 0.6309], ["Zr", 0.1136, 0.611, 0.7067], ["Si", 0.1773, 0.9472, 0.099], ["O", 0.3489, 0.6172, 0.4423], ["Si", 0.6074, 0.5091, 0.9818], ["Si", 0.7655, 0.4271, 0.1726], ["Si", 0.8923, 0.7661, 0.6108], ["O", 0.0975, 0.2449, 0.6122], ["O", 0.6477, 0.8502, 0.2825], ["O", 0.9036, 0.3878, 0.1858], ["O", 0.5845, 0.1847, 0.3964], ["Si", 0.3684, 0.4993, 0.3619], ["O", 0.1834, 0.2197, 0.8176], ["O", 0.7715, 0.0392, 0.2269], ["Zr", 0.0873, 0.656, 0.0295], ["O", 0.0276, 0.5193, 0.9401], ["N", 0.5868, 0.2407, 0.6369], ["O", 0.9227, 0.0665, 0.0633], ["O", 0.2895, 0.6094, 0.0337], ["Si", 0.9853, 0.4577, 0.4973], ["O", 0.9805, 0.7751, 0.4981], ["O", 0.3256, 0.2981, 0.6395], ["O", 0.6825, 0.7755, 0.8229], ["O", 0.5992, 0.6621, 0.3999], ["O", 0.6073, 0.5422, 0.8458], ["O", 0.7055, 0.3761, 0.4487], ["O", 0.7752, 0.3587, 0.8064], ["Zr", 0.7137, 0.3581, 0.6497], ["O", 0.1928, 0.3777, 0.0697], ["O", 0.5273, 0.798, 0.5973], ["O", 0.3137, 0.162, 0.4231], ["O", 0.7285, 0.017, 0.7862], ["O", 0.7579, 0.1795, 0.954]]}, "run_times": ["r²SCAN and HSE06 on the channel's crystal in our DFT code (4 atoms): 11 s on 16 vCPUs (Intel Xeon).", "melt, quench and vibrations of the glass with PET-MAD, 6 runs (102 atoms): 2,587 to 2,703 s each on 4 vCPUs (AMD EPYC).", "r²SCAN relaxation of the glass in our DFT code, 6 runs (102 atoms): 166 to 780 s each on 16 vCPUs (AMD EPYC, Intel Xeon).", "levels of the glass in our DFT code, once with HSE06 and twice with dielectric-dependent PBE0, 6 runs (102 atoms): 200 to 334 s each on 16 vCPUs (AMD EPYC, Intel Xeon).", "melt and quench of the insulator on the channel with PET-MAD, 10 runs (293 atoms): 1,430 to 2,795 s each on 16 vCPUs (AMD EPYC, Intel Xeon).", "r²SCAN relaxation of the stack in our DFT code, 10 runs (383 atoms): 269 to 546 s each on 16 vCPUs (AMD EPYC, Intel Xeon)."]}